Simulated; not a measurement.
{"formula": "Mn3Ni4Ga", "space_group": "I4/mmm", "property": "electric field gradients and quadrupole couplings", "method": {"name": "r²SCAN", "program": "our DFT code", "known_error": "In our tests on 74 crystals, none a known magnet or with a U, 83 quadrupole couplings lay typically 10% from the measured ones, but small ones can be far off, and in four salts with nearly degenerate d orbitals Fe's Mössbauer splittings were mostly 1.6 to 3 times too large."}, "notes": ["The gradients are for atoms at rest. Vzz is the tensor's principal value of largest size. A coupling is the size of eQVzz/h, for the isotope's tabulated quadrupole moment Q (Stone, IAEA, INDC(NDS)-0833, 2021). A site's number counts its element's sites in the structure's order.", "The gradient at Ni is less sure than the known error says. In our repeats of gradients over 0.3 × 10²¹ V/m² that passed our other checks, our DFT code's and VASP's sizes differed by over a quarter at 17 of 48 sites of Ni and 12 of 44 of Ir, against 4% of all others.", "The gradients are those of the magnetic state, whose order, uneven filling of the orbitals or slight distortion can give a site a gradient or an asymmetry that the structure's symmetry forbids. Where it makes a site's atoms differ, the largest is given. An NQR line leaves out the hyperfine field of that order, which would split it.", "The remaining notes are on the crystal's structure and ground state.", "r²SCAN can give a metal moments that are too large, or that the real one lacks, and can choose the wrong order.", "r²SCAN's large moments on Mn made several metals' volumes over 5% too large in our tests."], "caution": "Some of these results are doubtful; see the notes after them.", "values": {"sites": {"Mn1": {"Vzz_1e21_V_per_m2": -1.96, "asymmetry": 0.0, "isotope": "55Mn", "quadrupole_coupling_size_MHz": 15.6, "highest_NQR_line_MHz": 4.68}, "Mn2": {"Vzz_1e21_V_per_m2": 1.06, "asymmetry": 0.0, "isotope": "55Mn", "quadrupole_coupling_size_MHz": 8.45, "highest_NQR_line_MHz": 2.54}, "Ni": {"Vzz_1e21_V_per_m2": -2.64, "asymmetry": 0.47, "isotope": "61Ni", "quadrupole_coupling_size_MHz": 10.4, "highest_NQR_line_MHz": 5.37}, "Ga": {"Vzz_1e21_V_per_m2": 1.12, "asymmetry": 0.0, "Vzz_axis": "along c", "isotope": "69Ga", "quadrupole_coupling_size_MHz": 4.63, "highest_NQR_line_MHz": 2.31}}}, "structure": {"cell": {"a": 3.991, "c": 12.273}, "sites": [["Mn", "2a", 0, 0, 0], ["Mn", "4e", 0, 0, 0.2511], ["Ni", "8g", 0, 0.5, 0.1246], ["Ga", "2b", 0, 0, 0.5]], "relaxed_in": "r²SCAN", "starting_structure": "a calculated one from the Alexandria database"}, "ground_state": {"method": "r²SCAN", "program": "our DFT code", "energy_above_hull_meV_per_atom": 17, "magnetic_order": "ferromagnetic"}, "notes_on_the_results": {"notes": ["By Löwdin's projections, Ga's p orbital along the axis of Vzz holds 1.00 electrons, and the two across it 1.01 each on average. These counts move charge from anions to cations, so they compare only between sites with like neighbours, and to about 0.03 electron. In our tests an imbalance of under 0.2 electron followed the gradient poorly.", "At Mn1, Mn2 and Ni, a coarser mesh of k-points may change the gradient by up to a quarter, or by 0.04 × 10²¹ V/m² where it is small."]}, "run_times": {"this_property": ["Our DFT code, r²SCAN single point with electric field gradients, 2 runs (8 atoms, spin-polarised): 40 s (1,944 k-points) and 69 s (3,969 k-points) on 16 vCPUs (AMD EPYC).", "Our DFT code, r²SCAN single point (8 atoms, 864 k-points, spin-polarised): 78 s on 4 vCPUs (AMD EPYC).", "Together these used 34 vCPU-minutes."]}}